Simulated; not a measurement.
{"formula": "Y3CuSiS7", "space_group": "P6_3", "property": "lattice thermal conductivity", "of": {"temperature_K": 300}, "method": {"name": "the phonons' Boltzmann equation with three-phonon, four-phonon and isotope scattering, and wave-like tunnelling between branches, on forces from r²SCAN", "program": "The DFT code, phono3py 4.13 and FourPhonon 1.3, with our own scripts for the force constants", "known_error": "In our test of r²SCAN near 300 K on 44 crystals that are bonded in three dimensions, it lay typically 13% above single crystals' measured values and 50% above polycrystals', and one in ten was off by a factor of 2."}, "notes": ["The crystal is taken as perfectly ordered, and any mixing of its elements on one kind of site, as in a solid solution, would usually lower the conductivity, and greatly if their masses differ widely.", "The conductivity is a mean over directions, for the perfect lattice as it is at 0 K, whether or not that survives to this temperature.", "The force constants were fitted to the forces in 58 randomly displaced supercells, with Born charges found by perturbation theory with r²SCAN.", "The strongest bonds set the cubic forces' share, which says little of a loosely held atom.", "The carriers' medians are weighted by the heat that each mode carries, and that of the free path needn't be the product of the other two. These medians follow whichever modes still carry the heat, so more scattering can raise them.", "Branches are counted from the lowest at each wavevector.", "The phonons' mesh has 275 wavevectors, and a listed mode's share of the heat is that of all its equivalent wavevectors together. The modes nearest Γ also stand for the longer waves that the mesh misses, so their shares, and those of the lowest frequencies, depend on the mesh.", "Tunnelling between branches is in the conductivity, and is left out of the shares of the heat and of the medians.", "The grains' walls are taken to scatter every phonon. The values by axis within one grain have the bulk crystal's tunnelling.", "An element's sites are numbered in the order in which the structure lists them.", "Wavevectors q are in the reciprocal axes of the conventional cell.", "The remaining notes are on the crystal's structure and ground state.", "r²SCAN puts Cu's and Ag's filled d levels too high, so such a compound's gap is typically 0.6 to 1.1 eV too narrow, and can close."], "structure": {"cell": {"a": 9.887, "c": 5.704}, "sites": [["Y", "6c", 0.1291, 0.3574, 0], ["Cu", "2a", 0, 0, 0.4558], ["Si", "2b", "1/3", "2/3", 0.5892], ["S", "2b", "1/3", "2/3", 0.2209], ["S", "6c", 0.0941, 0.2565, 0.4713], ["S", "6c", 0.1072, 0.5835, 0.7375]], "relaxed_in": "r²SCAN", "starting_structure": "a calculated one from the Materials Project"}, "values": {"conductivity_W_per_m_K": 2.2, "conductivity_by_axis_W_per_m_K": {"a": 1.9, "b": 1.9, "c": 2.6}, "isotopically_pure_conductivity_W_per_m_K": 2.2, "conductivity_in_100_nm_grains_W_per_m_K": 1.6, "conductivity_by_axis_within_one_100_nm_grain_W_per_m_K": {"a": 1.4, "b": 1.4, "c": 2.0}, "frequency_below_which_heat_is_carried_in_100_nm_grains_cm-1": {"50%": 52, "90%": 132}, "percent_of_heat_by_the_lowest_three_branches_in_100_nm_grains": 67, "lattice_thermal_diffusivity_mm2_per_s": 1.2, "isochoric_heat_capacity_MJ_per_m3_K": 1.83, "heat_carriers": {"median_free_path_nm": 34, "median_speed_km_per_s": 2.7, "median_lifetime_ps": 10.0, "percent_of_heat_capacity_that_carries_half_the_heat": 0.51}, "frequency_below_which_heat_is_carried_cm-1": {"50%": 47, "90%": 115}, "percent_of_heat_by_frequency_cm-1": {"0 to 40": 32, "40 to 60": 35, "60 to 80": 13, "80 to 100": 8, "100 to 120": 3, "120 to 140": 3, "140 to 160": 1, "160 to 180": 1, "over 180": 5}, "percent_of_heat_by_branch": {"1": 24, "2": 29, "3": 23, "4": 3, "5": 3, "6": 3, "7 to 72": 15}, "modes_that_carry_the_most_heat": [{"branch": 3, "at": "q = (1/5, 0, 0)", "equivalent_wavevectors": 6, "frequency_cm-1": 44, "speed_km_per_s": 5.3, "lifetime_ps": 16, "percent_of_heat": 8.6}, {"branch": 3, "at": "q = (1/5, 0, 1/11)", "equivalent_wavevectors": 12, "frequency_cm-1": 52, "speed_km_per_s": 4.8, "lifetime_ps": 10.0, "percent_of_heat": 7.1}, {"branch": 2, "at": "q = (1/5, 0, 0)", "equivalent_wavevectors": 6, "frequency_cm-1": 26, "speed_km_per_s": 3.1, "lifetime_ps": 31, "percent_of_heat": 6.0}, {"branch": 2, "at": "q = (1/5, 0, 1/11)", "equivalent_wavevectors": 12, "frequency_cm-1": 31, "speed_km_per_s": 3.1, "lifetime_ps": 20, "percent_of_heat": 5.9}, {"branch": 1, "at": "q = (1/5, 0, 0)", "equivalent_wavevectors": 6, "frequency_cm-1": 25, "speed_km_per_s": 3.1, "lifetime_ps": 26, "percent_of_heat": 4.6}, {"branch": 1, "at": "q = (1/5, 0, 1/11)", "equivalent_wavevectors": 12, "frequency_cm-1": 27, "speed_km_per_s": 2.7, "lifetime_ps": 19, "percent_of_heat": 4.3}, {"branch": 3, "at": "q = (0, 0, 1/11)", "equivalent_wavevectors": 2, "frequency_cm-1": 27, "speed_km_per_s": 4.9, "lifetime_ps": 32, "percent_of_heat": 3.3}, {"branch": 2, "at": "q = (1/5, 0, 2/11)", "equivalent_wavevectors": 12, "frequency_cm-1": 41, "speed_km_per_s": 2.9, "lifetime_ps": 13, "percent_of_heat": 2.5}], "heat_capacity_weighted_anharmonic_linewidth_percent_of_frequency": 1.6, "cubic_forces_at_classical_thermal_displacements_percent_of_harmonic": 16, "four_phonon_percent_of_heat_carrying_phonons_scattering": 6, "tunnelling_percent_of_conductivity": 10}, "ground_state": {"method": "r²SCAN", "program": "dft", "energy_above_hull_meV_per_atom": 0, "magnetic_order": "none"}, "notes_on_the_results": {"notes": ["The conductivity would be 7% higher without four-phonon scattering, and unchanged in the relaxation-time approximation.", "Our own correction for the longest sound waves, which phono3py's mesh samples poorly, gives 16% of the conductivity.", "Tunnelling isn't calculated again for the mean values without four-phonon scattering, with one isotope of each element and in grains, but is held at 0.23 W/(m K).", "By the fitted force constants, the lowest optical mode at Γ is 59 cm⁻¹, with 59% of its kinetic energy on Y, 21% on S (15% on S2) and 19% on Cu; and the lowest mode of the waves that double the cell, at M, is 50 cm⁻¹, with 41% of its kinetic energy on Cu, 29% on Y and 29% on S (24% on S2).", "A separate calculation of its harmonic spectrum, by frozen waves, found no imaginary mode at its own wavevectors."]}, "run_times": {"this_property": ["Drawing of randomly displaced supercells: 2 s on 4 vCPUs (AMD EPYC).", "r²SCAN single point, 62 runs: from 11 s (72 atoms, 3 k-points) to 64 s (120 atoms, 9 k-points) on 16 vCPUs (AMD EPYC), summing to 28 min.", "r²SCAN DFPT permittivity and Born charges with their ground state (24 atoms, 45 k-points, further k-points of its own for the field's response): 36 s on 16 vCPUs (AMD EPYC).", "phono3py and FourPhonon, phonon Boltzmann transport with three-phonon scattering and randomly sampled four-phonon processes, after a fit of force constants to given forces (24 atoms, 275 three-phonon q-points): 4.9 min on 16 vCPUs (AMD EPYC).", "Together these used 9.0 vCPU-hours."]}}